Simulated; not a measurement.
{"formula": "Ir2In2Ga", "space_group": "Immm", "property": "relaxed structure and formation energy", "method": {"name": "r²SCAN", "program": "our DFT code", "known_error": "On alloys and other crystals with few anions or none in our tests, it missed measured formation enthalpies by 0.05 eV per atom and volumes by 1.5% on average. Its competing phases and elements may have used one too. Put on one zero, their energies agreed within 0.13 meV per atom in nine of ten, but about one magnetic run in fifty ended in another state."}, "notes": ["A learned potential took the relaxation's first steps, and DFT finished it. No distortion of lower symmetry was looked for, except any that an order of spins or orbitals brings, so the crystal may be unstable against one.", "The values with spin–orbit coupling rest on a further run, with no atom moved. All the others leave it out. In our tests on six compounds, our DFT code and VASP differed by 0.01 eV per atom on average in the coupling's effect on the formation energy.", "The hull is built from a list of measured and predicted phases of these elements, in the same method. Most of those were relaxed by a learned potential and then loosely by DFT, which in a few left the potential's cell as it was.", "In our tests the cohesive energies of 22 transition metals missed by 0.4 eV per atom on average, and a compound carries its elements' errors in proportion.", "The states at the Fermi level are averaged over about 0.1 eV.", "The formation energy is relative to fcc Ir, tetragonal In and α-Ga.", "Our list of phases has no other structure of this formula, so none was compared."], "structure": {"cell": {"a": 3.944, "b": 5.615, "c": 8.069}, "sites": [["Ir", "4g", 0, 0.2655, 0], ["In", "4i", 0, 0, 0.2985], ["Ga", "2b", 0, 0.5, 0.5]], "relaxed_in": "r²SCAN", "before_relaxation": {"source": "a calculated one from the Alexandria database", "space_group": "Immm", "cell": {"a": 3.988, "b": 5.657, "c": 8.147}, "sites": [["Ir", "4g", 0, 0.2649, 0], ["In", "4i", 0, 0, 0.2991], ["Ga", "2b", 0, 0.5, 0.5]]}}, "values": {"formation_energy_eV_per_atom": -0.368, "energy_above_hull_meV_per_atom": 0, "cohesive_energy_eV_per_atom": 4.74, "band_gap_eV": 0.0, "states_at_fermi_level_per_eV_per_atom": 0.35, "unenhanced_sommerfeld_coefficient_mJ_per_K2_per_mol_of_atoms": 0.82, "density_g_per_cm3": 12.71, "volume_Å3_per_atom": 17.87, "magnetic_order": "none", "formation_energy_with_spin_orbit_eV_per_atom": -0.349, "band_gap_with_spin_orbit_eV": 0.0, "states_at_fermi_level_with_spin_orbit_per_eV_per_atom": 0.35, "dimensions_of_bonding": 3, "is_polar": false, "nearest_neighbours_Å": {"Ir–Ga": 2.47, "Ir–In": 2.83}, "neighbours": {"Ir": "2 Ga at 2.47 Å, 2 Ir at 2.63 and 2.98 Å and 6 In (2 at 2.83 and 4 at 2.88 Å)", "In": "6 Ir (2 at 2.83 and 4 at 2.88 Å), 4 Ga (2 at 3.11 and 2 at 3.24 Å) and 5 In (1 at 3.25 and 4 at 3.52 Å)", "Ga": "4 Ir at 2.47 Å and 8 In (4 at 3.11 and 4 at 3.24 Å)"}, "shortest_distances_of_other_pairs_Å": {"Ga–Ga": 3.94}, "lowest_mixture_of_other_formulas": [{"formula": "IrIn2", "space_group": "Fm-3m", "share_of_atoms": 0.6, "formation_energy_eV_per_atom": -0.282, "structure_is_from": "Alexandria"}, {"formula": "IrGa", "space_group": "C2/m", "share_of_atoms": 0.4, "formation_energy_eV_per_atom": -0.441, "structure_is_by_analogy": true}], "energy_above_that_mixture_meV_per_atom": -22}, "notes_on_the_results": {"notes": ["The IrGa in the mixture lies 11 meV per atom below a measured form, which is in space group Pm-3m (COD 1523837).", "The relaxed crystal is itself among the listed phases, one from Alexandria.", "No lower state came from starting with parallel spins."]}, "run_times": {"relaxation_and_ground_state": ["The learned potential PET-MAD, first guess at the structure, which DFT may not use (5 atoms): 12 s on 4 vCPUs (AMD EPYC).", "Our DFT code, r²SCAN single point, 5 runs (5 atoms): from 9 s (96 k-points, spin-polarised) to 14 s (1,080 k-points) on 4 vCPUs (AMD EPYC), summing to 55 s.", "Our DFT code, r²SCAN relaxation (5 atoms, 576 k-points, 7 steps): 26 s on 4 vCPUs (AMD EPYC).", "Our DFT code, r²SCAN relaxation (5 atoms, 1,080 k-points, 5 steps): 12 s on 16 vCPUs (AMD EPYC).", "Our DFT code, r²SCAN single point with band energies (5 atoms, 576 k-points, bands at 356 k-points): 28 s on 4 vCPUs (AMD EPYC).", "Our DFT code, r²SCAN single point with density of states (5 atoms, 288 k-points, 2,304-point k-mesh for the density of states): 21 s on 4 vCPUs (AMD EPYC).", "Our DFT code, r²SCAN+SOC single point with density of states (5 atoms, 288 k-points, 2,304-point k-mesh for the density of states): 17 s on 16 vCPUs (AMD EPYC).", "Together these used 17 vCPU-minutes."]}}